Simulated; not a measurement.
{"material": "amorphous SiO₂/largely crystalline HfO₂ with an oxide layer of 75% Ba and 25% Pb", "family": "dipole layers between amorphous silica and largely crystalline hafnia", "design": {"dopant": "Pb", "codopant": "Ba", "share": 75}, "added_cations_1e14_per_cm2": {"Ba": 5.44, "Pb": 1.81}, "method": "Learned potentials made this structure. NEP89 quenched the two films, and PET-MAD relaxed them, and then, with every mass set to 25 u, melted the middle of the stack at 5000 K, held it at 3200 K for 4.5 ps, cooled it to 1400 K in 9 ps and then to 100 K, and relaxed it. r²SCAN at 500 eV (PAW, Γ point, dipole correction) then relaxed it for up to 12 steps, towards 0.12 eV/Å. Atoms tagged 0 stayed where the potentials put them, and those tagged 2 moved as one body. The undoped stacks' and crystalline oxides' values were calculated beforehand in the DFT code, with the same PAW files. A threshold shift is the vacuum step of a blank, which is the same stack with a layer of HfO₂, less this stack's.", "check_against_measurements": "This method missed its check: for six elements, differences between mean shifts were 0.32 V off, where 0.25 was allowed and predicting no change gives 0.44. That supports a large change's direction, and not its size. The other quantities are unchecked. No measured shift was compared for Ba. No measured shift was compared for Pb.", "limits": "There is no silicon channel, gate metal or fixed charge, and the layer was put at the interface by hand. The potentials have no explicit long-range electrostatics. PET-MAD's energies favour large dipoles more than r²SCAN's do, so it probably exaggerates differences between layers. The slab's free faces can set its gap. The melt's height is fixed by an assumed volume for each oxide, which the added thickness mostly repeats.", "note": "This is one small glass. Its step scatters from glass to glass by 0.6 to 1.2 V, depending on the layer, so only the mean of many is a prediction. A state's shares are as the DFT code divides it among the atoms, and another division would give other shares.", "zero_of_the_shifts": "The blank only adds HfO₂ to HfO₂, which should shift nothing, yet its vacuum step lies 0.26 ± 0.05 V from that of the stack with no layer, for an unknown cause. So the zero of these shifts is unsure by about that much, and those from the blank were mostly more negative than the measured ones.", "threshold_shift_of_all_cells_V": {"mean": -1.368, "standard_error": 0.085, "cells": 128, "mean_from_the_stack_with_no_layer": -1.103}, "r2SCAN": {"vacuum_step_hafnia_less_silica_eV": -1.194, "slab_gap_eV": 4.01, "highest_filled_state_shares": {"O": 0.74, "Si": 0.01, "Hf": 0.04, "Pb": 0.2, "Ba": 0.01}, "lowest_empty_state_shares": {"O": 0.41, "Si": 0.01, "Hf": 0.02, "Pb": 0.45, "Ba": 0.1}, "threshold_shift_V": 0.31, "largest_force_left_eV_per_angstrom": 0.095, "dopants": {"Ba": {"effective_coordination_number": 5.52, "oxygen_bond_angstrom": 2.692, "share_of_its_oxygens_on_Si": 0.42, "share_of_its_oxygens_on_Hf": 0.65}, "Pb": {"effective_coordination_number": 2.98, "oxygen_bond_angstrom": 2.274, "share_of_its_oxygens_on_Si": 0.33, "share_of_its_oxygens_on_Hf": 0.67}}, "Si_O_Si_bridges": 43, "oxygens_on_one_Si": 10, "O_O_bonds": 0}, "structure_from_the_learned_potentials": {"cell_angstrom": [10.5, 10.5, 30.0], "elements": "O Si O O O O Si O O O Si O O Si O O Si Si Si O O Si O O O Si Si O Si O O O Si O O Si Si O O Si O Si O Si O O O O Si Si O O Si O O Si O O Si O O O O O O O Si O O O Si O O O Hf O O O O O Hf O O Hf O O Hf O O O Hf O O O Hf O O O Hf O Hf O O O O O O O O O O O Hf O O Hf Hf Hf O O Hf O O Hf Hf Hf Hf Hf Hf Hf O O O Hf Hf Hf O O O O O O Hf O Pb O Ba Ba Ba Ba Pb O O Ba O O O O O Ba", "tags": "0100100010110011011101001011001101001001100010000001001000010111011011111122122211121122122121122121112221121222221121222221212221111111211112121111111111111111", "positions_angstrom": [[7.891, 5.193, 6.558], [9.3, 1.778, 10.538], [6.822, 0.282, 8.287], [1.609, 0.13, 8.238], [1.602, 1.505, 10.596], [0.536, 1.276, 6.116], [8.693, 3.921, 7.222], [8.406, 7.182, 8.259], [1.445, 8.262, 12.225], [0.491, 7.145, 8.151], [8.99, 4.636, 10.322], [7.77, 1.906, 10.08], [2.058, 3.404, 5.608], [9.74, 7.282, 9.198], [9.83, 6.051, 10.319], [7.227, 9.14, 10.18], [4.563, 2.6, 8.496], [2.954, 7.79, 11.846], [3.624, 3.843, 10.87], [7.536, 4.928, 10.913], [5.439, 8.671, 7.991], [8.67, 9.329, 10.951], [3.94, 5.146, 5.469], [1.858, 6.798, 5.878], [3.028, 5.04, 9.987], [4.308, 0.776, 6.168], [6.057, 5.479, 11.201], [4.089, 8.852, 12.329], [6.03, 9.64, 9.141], [7.02, 7.79, 6.085], [6.803, 9.731, 17.032], [3.078, 6.389, 12.704], [7.302, 1.797, 8.554], [9.776, 8.716, 9.914], [4.41, 7.724, 5.723], [0.564, 7.515, 6.555], [8.319, 9.956, 16.397], [9.622, 7.086, 5.927], [4.414, 2.258, 5.419], [2.171, 1.782, 12.104], [9.254, 0.373, 11.389], [1.221, 1.483, 9.04], [6.127, 2.892, 8.594], [3.434, 6.524, 6.205], [5.079, 4.172, 11.498], [3.928, 3.719, 7.542], [5.436, 10.142, 5.81], [4.317, 1.161, 7.759], [8.194, 6.815, 6.678], [3.628, 3.622, 5.953], [8.135, 2.38, 7.27], [2.677, 3.38, 12.102], [0.884, 2.815, 6.537], [3.536, 6.479, 7.815], [10.09, 1.479, 9.166], [1.424, 10.497, 6.616], [8.848, 4.271, 8.782], [2.868, 0.084, 5.88], [5.616, 8.594, 6.374], [9.656, 3.315, 11.089], [0.703, 9.109, 6.297], [6.059, 6.226, 12.594], [3.527, 0.907, 12.22], [4.95, 10.216, 10.234], [10.112, 3.799, 6.448], [3.844, 2.564, 9.914], [3.796, 6.362, 9.404], [1.507, 2.741, 8.053], [5.371, 6.193, 9.879], [8.703, 8.56, 12.333], [4.689, 10.334, 11.87], [3.162, 7.598, 10.233], [3.464, 9.198, 17.194], [5.261, 8.65, 19.46], [10.093, 0.599, 23.052], [8.345, 9.983, 22.765], [6.445, 3.375, 20.508], [6.593, 9.661, 24.576], [8.344, 7.26, 22.573], [8.341, 2.01, 22.565], [1.378, 7.153, 20.356], [3.007, 8.354, 20.401], [3.768, 3.28, 19.391], [4.842, 8.514, 24.154], [9.471, 9.503, 17.451], [8.028, 1.095, 18.778], [1.342, 8.516, 24.157], [1.342, 4.737, 22.767], [1.922, 4.204, 17.624], [4.842, 9.984, 22.762], [8.342, 3.261, 24.151], [6.54, 0.773, 20.891], [8.343, 4.735, 22.765], [10.199, 6.014, 20.913], [6.966, 4.846, 19.157], [3.094, 1.968, 24.521], [3.097, 7.22, 24.53], [9.7, 3.912, 16.268], [6.592, 5.848, 23.056], [3.304, 0.746, 20.87], [3.352, 9.919, 19.202], [8.547, 8.922, 15.195], [4.84, 4.736, 22.766], [6.589, 7.22, 24.524], [6.592, 1.969, 24.519], [5.061, 5.67, 18.88], [3.011, 5.883, 20.918], [4.839, 7.261, 22.57], [4.218, 3.078, 16.147], [4.84, 2.01, 22.565], [10.089, 1.967, 24.524], [1.342, 9.985, 22.764], [3.092, 0.599, 23.05], [1.339, 7.263, 22.575], [1.526, 10.428, 18.858], [8.634, 7.371, 20.47], [8.344, 8.513, 24.156], [4.712, 6.969, 20.416], [3.091, 9.662, 24.577], [1.339, 2.012, 22.567], [4.841, 3.261, 24.151], [10.094, 9.66, 24.58], [10.09, 7.218, 24.533], [2.621, 7.461, 16.752], [10.092, 5.851, 23.059], [8.143, 2.14, 20.512], [1.341, 3.263, 24.153], [6.594, 0.598, 23.049], [3.091, 5.851, 23.058], [3.866, 4.315, 17.62], [9.891, 1.038, 20.842], [8.779, 3.638, 19.349], [8.082, 9.169, 19.93], [10.099, 10.391, 19.132], [6.603, 10.064, 19.026], [4.822, 2.029, 20.429], [6.592, 4.409, 24.579], [6.662, 6.289, 20.909], [4.912, 0.781, 18.736], [6.864, 3.796, 17.484], [8.217, 6.402, 18.787], [10.092, 4.408, 24.581], [8.615, 2.658, 17.328], [3.09, 4.409, 24.581], [1.099, 2.659, 16.266], [1.319, 7.473, 15.284], [6.619, 8.345, 13.667], [1.209, 3.178, 20.059], [4.925, 0.732, 15.792], [9.698, 6.566, 16.735], [0.901, 6.362, 13.262], [5.874, 0.108, 12.893], [10.424, 8.524, 20.165], [0.008, 9.881, 13.729], [1.168, 1.536, 13.277], [3.88, 6.009, 16.343], [10.383, 1.809, 18.033], [8.354, 1.056, 16.013], [1.525, 6.976, 18.321], [4.515, 4.73, 14.106]]}, "structure_after_r2SCAN": {"cell_angstrom": [10.5, 10.5, 30.0], "elements": "O Si O O O O Si O O O Si O O Si O O Si Si Si O O Si O O O Si Si O Si O O O Si O O Si Si O O Si O Si O Si O O O O Si Si O O Si O O Si O O Si O O O O O O O Si O O O Si O O O Hf O O O O O Hf O O Hf O O Hf O O O Hf O O O Hf O O O Hf O Hf O O O O O O O O O O O Hf O O Hf Hf Hf O O Hf O O Hf Hf Hf Hf Hf Hf Hf O O O Hf Hf Hf O O O O O O Hf O Pb O Ba Ba Ba Ba Pb O O Ba O O O O O Ba", "tags": "0100100010110011011101001011001101001001100010000001001000010111011011111122122211121122122121122121112221121222221121222221212221111111211112121111111111111111", "positions_angstrom": [[7.891, 5.193, 6.558], [9.29, 1.785, 10.539], [6.822, 0.282, 8.287], [1.609, 0.13, 8.238], [1.59, 1.514, 10.594], [0.536, 1.276, 6.116], [8.693, 3.921, 7.222], [8.406, 7.182, 8.259], [1.37, 8.466, 12.127], [0.491, 7.145, 8.151], [8.965, 4.645, 10.322], [7.763, 1.911, 10.078], [2.058, 3.404, 5.608], [9.74, 7.282, 9.198], [9.823, 6.056, 10.32], [7.219, 9.145, 10.196], [4.563, 2.6, 8.496], [2.849, 7.89, 11.784], [3.599, 3.855, 10.84], [7.511, 4.972, 10.894], [5.439, 8.671, 7.991], [8.677, 9.329, 10.954], [3.94, 5.146, 5.469], [1.858, 6.798, 5.878], [3.004, 5.059, 9.97], [4.308, 0.776, 6.168], [6.021, 5.498, 11.202], [4.039, 8.884, 12.283], [6.03, 9.64, 9.141], [7.02, 7.79, 6.085], [6.68, 9.782, 16.927], [2.873, 6.488, 12.628], [7.302, 1.797, 8.554], [9.766, 8.722, 9.897], [4.41, 7.724, 5.723], [0.564, 7.515, 6.555], [8.203, 9.957, 16.308], [9.622, 7.086, 5.927], [4.414, 2.258, 5.419], [2.147, 1.808, 12.099], [9.244, 0.376, 11.384], [1.221, 1.483, 9.04], [6.127, 2.892, 8.594], [3.434, 6.524, 6.205], [5.052, 4.183, 11.465], [3.928, 3.719, 7.542], [5.436, 10.142, 5.81], [4.317, 1.161, 7.759], [8.194, 6.815, 6.678], [3.628, 3.622, 5.953], [8.135, 2.38, 7.27], [2.65, 3.403, 12.07], [0.884, 2.815, 6.537], [3.536, 6.479, 7.815], [10.087, 1.491, 9.167], [1.424, 10.497, 6.616], [8.848, 4.271, 8.782], [2.868, 0.084, 5.88], [5.616, 8.594, 6.374], [9.624, 3.326, 11.093], [0.703, 9.109, 6.297], [5.994, 6.218, 12.609], [3.501, 0.936, 12.225], [4.932, 10.234, 10.207], [10.112, 3.799, 6.448], [3.827, 2.567, 9.902], [3.761, 6.395, 9.407], [1.507, 2.741, 8.053], [5.33, 6.244, 9.902], [8.727, 8.54, 12.326], [4.656, 10.365, 11.839], [3.091, 7.645, 10.181], [3.363, 9.377, 17.034], [5.128, 8.72, 19.309], [9.978, 0.684, 22.905], [8.23, 10.068, 22.618], [6.322, 3.446, 20.308], [6.478, 9.746, 24.43], [8.229, 7.345, 22.426], [8.226, 2.095, 22.419], [1.27, 7.252, 20.212], [2.901, 8.441, 20.296], [3.585, 3.384, 19.278], [4.727, 8.599, 24.007], [9.352, 9.533, 17.373], [7.91, 1.158, 18.636], [1.227, 8.601, 24.011], [1.226, 4.822, 22.621], [1.68, 4.334, 17.524], [4.727, 10.069, 22.615], [8.227, 3.346, 24.005], [6.413, 0.853, 20.751], [8.228, 4.82, 22.618], [10.098, 6.084, 20.764], [6.871, 4.912, 18.966], [2.979, 2.054, 24.374], [2.982, 7.305, 24.383], [9.623, 3.892, 16.068], [6.478, 5.934, 22.909], [3.19, 0.828, 20.727], [3.246, 10.004, 19.094], [8.444, 8.87, 15.152], [4.725, 4.821, 22.619], [6.474, 7.306, 24.378], [6.476, 2.054, 24.372], [4.961, 5.742, 18.726], [2.896, 5.963, 20.758], [4.724, 7.346, 22.423], [4.036, 3.242, 16.13], [4.725, 2.095, 22.418], [9.974, 2.052, 24.377], [1.227, 10.07, 22.618], [2.977, 0.684, 22.903], [1.224, 7.348, 22.428], [1.413, 10.434, 18.72], [8.52, 7.43, 20.327], [8.229, 8.598, 24.009], [4.604, 7.04, 20.271], [2.976, 9.747, 24.431], [1.224, 2.097, 22.421], [4.726, 3.346, 24.004], [9.979, 9.745, 24.434], [9.975, 7.303, 24.387], [2.459, 7.678, 16.59], [9.977, 5.936, 22.912], [8.016, 2.207, 20.362], [1.226, 3.348, 24.007], [6.479, 0.683, 22.903], [2.976, 5.936, 22.911], [3.62, 4.494, 17.549], [9.769, 1.121, 20.706], [8.68, 3.694, 19.2], [7.949, 9.231, 19.829], [9.993, 10.446, 19.026], [6.482, 10.132, 18.923], [4.685, 2.136, 20.274], [6.476, 4.494, 24.432], [6.557, 6.346, 20.755], [4.806, 0.884, 18.604], [6.849, 3.885, 17.28], [8.123, 6.472, 18.63], [9.977, 4.493, 24.434], [8.54, 2.687, 17.172], [2.975, 4.494, 24.434], [1.033, 2.683, 16.176], [1.134, 7.667, 15.142], [6.555, 8.375, 13.611], [1.018, 3.318, 19.961], [4.827, 0.885, 15.754], [9.602, 6.54, 16.581], [0.645, 6.589, 13.082], [5.856, 0.14, 12.838], [10.295, 8.598, 20.068], [-0.081, 9.987, 13.796], [1.137, 1.599, 13.27], [3.65, 6.17, 16.24], [10.294, 1.851, 17.924], [8.287, 1.046, 15.879], [1.427, 7.126, 18.171], [4.288, 4.836, 14.041]]}, "run_times": ["melt and quench of 2 cells with the learned potential PET-MAD, 64 runs (160 atoms): 2,989 to 5,808 s each on 4 vCPUs (AMD EPYC, Intel Xeon).", "r²SCAN relaxation, 128 runs (160 atoms): 133 to 1,210 s each on 16 vCPUs (AMD EPYC, Intel Xeon).", "HSE06 single point, 4 runs (160 atoms): 426 to 1,100 s each on 16 vCPUs (AMD EPYC, Intel Xeon)."]}